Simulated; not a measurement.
{"formula": "K2ErSbTe4", "space_group": "P2/m", "property": "refractive index and optical absorption", "method": {"name": "r²SCAN+rVV10 by independent particles, moved to HSE06's gap, without excitons, local fields, phonons or spin–orbit coupling", "program": "our DFT code", "known_error": "We have no test with 4f electrons held in the core, and in our tests on 54 other crystals with direct gaps over 1.2 eV, it missed the refractive index measured below the gap by 3% on average."}, "notes": ["If p, d or f levels of Sb and Te form a band edge, spin–orbit coupling mixes them, which can shrink the spread between polarisations. The 4f electrons of Er are held in the core, so every transition from or to them is missing, and the real crystal can absorb light below these onsets.", "The onsets share the error of HSE06's gap. In our tests on six semiconductors with 4f electrons in the core, HSE06's gap was narrower than the measured one, mostly an edge of absorption, by 0.35 eV on average and by up to 0.6.", "Coordinates of k are in the reciprocal axes of the conventional cell.", "The remaining notes are on the crystal's structure and ground state.", "Er is calculated as trivalent, with its 4f electrons held in the core, so their moment and levels are left out. Its PAW file is pslibrary's, regenerated with an added f projector that was set by agreement with VASP.", "The gap in r²SCAN+rVV10 is typically 20 to 30% too narrow, by our tests.", "With spin–orbit coupling a gap in r²SCAN+rVV10 is usually too narrow, so it needn't be nearer the real one than the gap without.", "The ground state's values with spin–orbit coupling are our DFT code's without it, plus the changes that VASP finds in r²SCAN, since our DFT code can't add it with our PAW files that hold 4f electrons in the core."], "caution": "Some of these results are doubtful; see the notes after them.", "values": {"refractive_index_at_long_wavelengths": 3.01, "electronic_permittivity": 9.05, "refractive_index_at_589_nm": 3.97, "refractive_index_at_589_nm_by_polarisation": {"nearly perpendicular to the ab plane": 3.16, "at 3° from a": 4.28, "along b": 4.36}, "birefringence_at_long_wavelengths": 0.407, "birefringence_at_589_nm": 1.2, "abbe_number": null, "onset_of_direct_absorption_at_1_per_μm_eV": 1.92, "onset_above_band_gap_eV": 0.17, "onset_of_direct_absorption_at_10_per_μm_eV": 2.26, "direct_absorption_at_589_nm_per_μm": 2.0, "efficiency_of_an_ideal_solar_cell_0.5_μm_thick_by_direct_absorption_percent": 22.4}, "structure": {"cell": {"a": 7.744, "b": 4.432, "c": 8.483, "beta": 107.4}, "sites": [["K", "1a", 0, 0, 0], ["K", "1e", 0.5, 0.5, 0], ["Er", "1f", 0, 0.5, 0.5], ["Sb", "1g", 0.5, 0, 0.5], ["Te", "2m", 0.2348, 0, 0.7081], ["Te", "2n", 0.2615, 0.5, 0.2913]], "relaxed_in": "r²SCAN+rVV10", "starting_structure": "a calculated one from the Alexandria database"}, "ground_state": {"method": "r²SCAN+rVV10", "program": "our DFT code", "energy_above_hull_meV_per_atom": 2, "magnetic_order_without_4f_moments": "none"}, "notes_on_the_results": {"notes": ["Every transition is moved up by 0.26 eV, which makes the least direct gap 1.80 eV, as in HSE06. The band gap in HSE06 is 1.75 eV, and without phonons nothing is absorbed between the two.", "The transition across r²SCAN+rVV10's least direct gap, at the zone-boundary point k = (0.5, 0, 0), is allowed: its Kane energy 2|p|²/m is 1.90 eV, as a mean over polarisations.", "Some polarisation reaches 1 per μm at 1.82 eV, and at 2.33 eV all of them do, a spread of 0.51 eV. The first polarisation lies at 8° from a and the last nearly perpendicular to the ab plane, 87° apart.", "Up to 9 eV, the mean ε₂, smoothed by 0.1 eV, has peaks of 14 at 3.4 eV and 6.3 at 6.4 eV.", "Light of 589 nm lies above the direct gap, so the index there is the real part of a complex one, which we haven't tested and which can change fast with the wavelength. The mean index rises by 0.7304 from 656 to 486 nm, for an Abbe number of 4.1, which doesn't count, since the crystal absorbs at or near those wavelengths.", "Sunlight (AM1.5G) offers 21.1 mA/cm² above the band gap of 1.75 eV, of which a film 500 nm thick on a mirror, with no reflection at its front, absorbs 16.9. With only the radiative loss of a perfect absorber with that gap, a film's efficiency would be 22.4%.", "Spin–orbit coupling, which is left out, narrows the least direct gap by an estimated 0.18 eV, and may move the onsets by as much. The absorption at 589 nm could then be much stronger.", "The remaining notes are on the crystal's structure and ground state.", "The ground state's band edges weren't searched for again with spin–orbit coupling, so its gap with that may be too wide."]}, "run_times": {"this_property": ["Our DFT code, HSE06 single point with band energies (8 atoms, 45 k-points, bands at 8 k-points): 78 s on 16 vCPUs (AMD EPYC).", "Our DFT code, r²SCAN+rVV10 single point with independent-particle optics (8 atoms, 60 k-points, 30-point k-mesh for the optics, 107 bands, k·p interpolation between the k-points): 84 s on 4 vCPUs (Intel Xeon).", "Our DFT code, r²SCAN+rVV10 single point with independent-particle optics (8 atoms, 60 k-points, 1 k-point for the optics, 22 empty bands): 40 s on 4 vCPUs (Intel Xeon).", "Together these used 29 vCPU-minutes."]}}